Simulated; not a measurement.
{"formula": "ScZr6Co2", "space_group": "Immm", "property": "electric field gradients and quadrupole couplings", "method": {"name": "r²SCAN", "program": "dft", "known_error": "In our tests on 74 crystals, 83 quadrupole couplings of various elements lay typically 10% from the measured ones, and within 25% four times in five, though small ones can be far off."}, "notes": ["The gradients are for atoms at rest. Vzz is the tensor's principal value of largest size. A coupling is the size of eQVzz/h, for the isotope's tabulated quadrupole moment Q (Stone, IAEA, INDC(NDS)-0833, 2021). A site's number counts its element's sites in the structure's order.", "The remaining notes are on the crystal's structure and ground state.", "r²SCAN puts the magnetic metals Cr, Fe and Co too low in energy beside many of their compounds, so one that has been made can seem unstable, most of all where that element is among its competing phases."], "caution": "Some of these results are doubtful; see the notes after them.", "values": {"sites": {"Sc1": {"Vzz_1e21_V_per_m2": 1.28, "asymmetry": 0.7, "Vzz_axis": "along c", "isotope": "45Sc", "quadrupole_coupling_size_MHz": 6.83, "highest_NQR_line_MHz": 1.39}, "Sc2": {"Vzz_1e21_V_per_m2": -5.08, "asymmetry": 0.98, "isotope": "45Sc", "quadrupole_coupling_size_MHz": 27.0, "highest_NQR_line_MHz": 5.19}, "Zr1": {"Vzz_1e21_V_per_m2": -2.75, "asymmetry": 0.14, "isotope": "91Zr", "quadrupole_coupling_size_MHz": 11.7, "highest_NQR_line_MHz": 3.5}, "Zr2": {"Vzz_1e21_V_per_m2": 8.68, "asymmetry": 0.34, "isotope": "91Zr", "quadrupole_coupling_size_MHz": 37.0, "highest_NQR_line_MHz": 10.8}, "Zr3": {"Vzz_1e21_V_per_m2": -9.21, "asymmetry": 0.32, "isotope": "91Zr", "quadrupole_coupling_size_MHz": 39.2, "highest_NQR_line_MHz": 11.5}, "Co1": {"Vzz_1e21_V_per_m2": 1.82, "asymmetry": 0.9, "isotope": "59Co", "quadrupole_coupling_size_MHz": 18.4, "highest_NQR_line_MHz": 3.61}, "Co2": {"Vzz_1e21_V_per_m2": 8.38, "asymmetry": 0.06, "isotope": "59Co", "quadrupole_coupling_size_MHz": 85.1, "highest_NQR_line_MHz": 18.2}}}, "structure": {"cell": {"a": 8.048, "b": 9.477, "c": 9.601}, "sites": [["Sc", "2a", 0, 0, 0], ["Sc", "2c", 0.5, 0.5, 0], ["Zr", "8l", 0, 0.2196, 0.2209], ["Zr", "8m", 0.2979, 0, 0.3079], ["Zr", "8n", 0.3074, 0.1989, 0], ["Co", "4g", 0, 0.3594, 0], ["Co", "4j", 0.5, 0, 0.1232]], "relaxed_in": "r²SCAN", "starting_structure": "a calculated one from the Alexandria database"}, "ground_state": {"method": "r²SCAN", "program": "dft", "energy_above_hull_meV_per_atom": 127, "magnetic_order": "none"}, "notes_on_the_results": {"notes": ["At Zr1, Zr2, Zr3, Co1 and Co2, a coarser mesh of k-points may change the gradient by up to a quarter, or by 0.04 × 10²¹ V/m² where it is small.", "Where the asymmetry is near 1, Vzz's sign and axis say little."]}, "run_times": {"this_property": ["r²SCAN single point with electric field gradients, 2 runs (18 atoms): 34 s (500 k-points) and 35 s (256 k-points) on 16 vCPUs (Intel Xeon)."]}}